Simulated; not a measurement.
{"formula": "Au4Zn5", "space_group": "C2/m", "property": "plasma frequency and Fermi velocity", "method": {"name": "r²SCAN", "program": "The DFT code and BoltzTraP2 26.3.1", "known_error": "In our tests on 28 metals, its plasma frequencies missed the measured ones by 13% in the median and were mostly too high, most of all in the magnets Fe and FeSn, at 1.7 and 2.6 times the measured."}, "notes": ["BoltzTraP2 interpolated the bands from 2186 irreducible k-points. The sums over the Fermi surface are at 300 K, without spin–orbit coupling. The plasma frequency is Drude's, unscreened. All electrons are taken to have one mean free path λ, which isn't calculated. Correlations that make electrons heavier are left out."], "structure": {"cell": {"a": 8.608, "b": 3.987, "c": 8.417, "beta": 104.58}, "sites": [["Au", "4i", 0.0298, 0, 0.3371], ["Au", "4i", 0.3411, 0, 0.1126], ["Zn", "2a", 0, 0, 0], ["Zn", "4i", 0.3205, 0, 0.779], ["Zn", "4i", 0.3436, 0, 0.4424]], "relaxed_in": "r²SCAN", "starting_structure": "a calculated one from the Alexandria database"}, "values": {"plasma_frequency_eV": 7.95, "rms_fermi_velocity_1e5_m_per_s": 12.3, "resistivity_times_mean_free_path_1e-16_ohm_m2": 9.91, "lowest_plasma_frequency_eV": 7.74, "highest_plasma_frequency_eV": 8.18, "resistivity_times_mean_free_path_along_best_axis_1e-16_ohm_m2": 9.41, "resistivity_times_mean_free_path_along_worst_axis_1e-16_ohm_m2": 10.4}, "ground_state": {"method": "r²SCAN", "program": "dft", "energy_above_hull_meV_per_atom": 27, "magnetic_order": "none"}, "notes_on_the_results": {"notes": ["The plasma frequency is 8.18 eV at 12° from [10−1], 7.92 along b and 7.74 at 13° from [101], with a root mean square of 7.95. On their own k-mesh, these sums have 0.25 states per eV and atom at the Fermi level.", "The resistivity times λ is 9.41 × 10⁻¹⁶ Ω m² at 12° from a, 10.0 along b and 10.4 at 12° from the normal to the ab plane, with a harmonic mean of 9.91.", "The remaining notes are on the crystal's structure and ground state.", "The crystal's relaxation began in space group P-1 with 9 atoms in the primitive cell, and ended within 0.03 Å of the higher symmetry of space group C2/m."]}, "run_times": {"this_property": ["r²SCAN single point with band energies, 6 runs (9 atoms, 360 k-points): from 14 s (bands at 320 k-points) to 26 s (bands at 1,093 k-points) on 16 vCPUs (AMD EPYC), summing to 2.0 min.", "BoltzTraP2, band interpolation and Boltzmann transport, 3 runs (9 atoms, 6 bands): from 14 s (302 irreducible k-points) to 30 s (2,186 irreducible k-points) on 4 vCPUs (AMD EPYC), summing to 60 s.", "Together these used 37 vCPU-minutes."]}}